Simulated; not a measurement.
{"formula": "Al3O3N", "space_group": "R-3m", "property": "point defect", "of": {"defect": "C on O's site"}, "method": {"name": "r²SCAN supercell at one k-point, searched from several starting structures in PBEsol, relaxed in VASP, given its energies by single points in our DFT code, corrected for its size, and set against HSE06's band edges", "program": "VASP 6.6.1 for the supercells' structures, with our DFT code for their energies, our DFT code for the band edges and the permittivity, and pydefect 0.10.1 for the correction", "known_error": "Twenty-four acceptors' levels were 0.26 eV from measured ones on average, and mostly too deep; formation energies were 0.5 eV off for Schottky and Frenkel pairs, nearly all in halides, and a like calculation of neutral oxygen vacancies was 0.8 eV off. All those tests but the oxygen vacancies' had VASP's energies for the supercells, and not our DFT code's. The cells weren't relaxed again in our DFT code, which would usually change the energies only slightly. A capture's relaxation and emission peak are more sensitive to that."}, "notes": ["Charges from +4 to −2 were calculated, in a supercell of 84 atoms whose images lie 9.8 Å apart. There, at one mean-value k-point, away from Γ, VASP relaxed 22 defect structures with PBEsol, and then, with r²SCAN, the best at each charge that the defect held. A relaxation stops, often at its first step in the second functional, once it is predicted to gain under 4 meV more in the first or 8 meV in the second, and that gain is counted. One that runs out of steps may have up to 50 meV left. The size correction (after Kumagai and Oba) uses a static permittivity of 9.6 to 10.2 by axis.", "The remaining notes are on the crystal's structure and ground state.", "The gap in r²SCAN is typically 20 to 30% too narrow, by our tests."], "caution": "Some of these results are doubtful; see the notes after them.", "values": {"host_band_gap_eV": 5.85, "stable_charges": [4, 3, 2, 1, 0, -1, -2], "further_charges_may_be_stable": true, "transition_levels": [{"charges": "+4/+3", "above_valence_band_eV": 0.56, "below_conduction_band_eV": 5.29}, {"charges": "+3/+2", "above_valence_band_eV": 0.95, "below_conduction_band_eV": 4.9}, {"charges": "+2/+1", "above_valence_band_eV": 1.23, "below_conduction_band_eV": 4.62}, {"charges": "+1/0", "above_valence_band_eV": 2.37, "below_conduction_band_eV": 3.48}, {"charges": "0/-1", "above_valence_band_eV": 2.44, "below_conduction_band_eV": 3.42}, {"charges": "-1/-2", "above_valence_band_eV": 4.04, "below_conduction_band_eV": 1.82}], "formation_energy_with_fermi_level_at_valence_band_top_eV": {"+4": null, "+3": -0.26, "+2": null, "+1": 1.92, "0": 4.29, "-1": 6.73, "-2": 10.77}, "formation_energy_with_fermi_level_in_mid_gap_eV": 3.8, "growth_for_these_energies": {"favours_the_defect": "most", "chemical_potentials_from_elements_at_0_K_eV": {"C": 0.0, "O": -5.25}, "in_equilibrium_with": ["the phases into which the crystal would decompose, in its place", "elemental C", "solid Al₂O₃ from the Materials Project", "solid Al₄CO₄ from the Materials Project"]}, "unpaired_electrons": {"+4": null, "+3": 1, "+2": null, "+1": 1, "0": 0, "-1": 1, "-2": 0}, "capture_of_a_carrier": {"charge_before": 0, "captures": "electron", "zero_phonon_line_eV": 3.42, "relaxation_energy_eV": null, "mean_phonon_energy_meV": null, "huang_rhys_factor": null, "classical_barrier_to_nonradiative_capture_eV": null, "emission_peak_if_radiative_eV": null, "emission_width_at_300_K_eV": null}}, "structure": {"cell": {"a": 5.617, "c": 13.954}, "sites": [["Al", "3a", 0, 0, 0], ["Al", "6c", 0, 0, 0.3675], ["Al", "9d", 0.5, 0, 0.5], ["O", "18h", 0.1579, 0.8421, 0.0826], ["N", "6c", 0, 0, 0.2376]], "relaxed_in": "r²SCAN", "starting_structure": "a calculated one from the Materials Project"}, "ground_state": {"method": "r²SCAN", "program": "our DFT code", "energy_above_hull_meV_per_atom": 57, "magnetic_order": "none"}, "notes_on_the_results": {"notes": ["Aligned by the mean electrostatic potential, HSE06's valence-band top lies 0.78 eV below r²SCAN's, and its conduction-band bottom 0.06 eV above r²SCAN's, whose gap is 5.01 eV with the supercell's settings. Unless it is said below, a deep level stays put while those edges move, so its depth changes by that edge's shift.", "The formation energies and levels are from single points in our DFT code with r²SCAN, at the same k-point, on the structures that VASP relaxed: the perfect cell's and the defect's at charges of +4, +3, +2, +1, 0, −1 and −2. The elements' energies are our DFT code's too, as the chemical potentials are. The structures, the spins, the orbitals that decide which states count and the relaxation that follows a capture are VASP's. So are r²SCAN's own gap and band edges above, and the energy by which the perfect crystal traps a carrier, which therefore compares only roughly with the energies here.", "At a charge of −2, it has 4 Al at 1.81 to 1.90 Å, where O had 4 Al at 1.84 to 1.97 Å. At a charge of −1, with one unpaired electron and 58% of the atoms' spin on one C, it has 4 Al at 1.85 to 1.98 Å, where O had 4 Al at 1.84 to 1.97 Å. At a charge of 0, it has 4 Al at 1.89 to 2.28 Å and 1 N at 1.99 Å, where O had 4 Al at 1.84 to 1.97 Å, and lies 0.4 Å off the site. At a charge of +1, with one unpaired electron and 65% of the atoms' spin on one C, it has 1 N at 1.61 Å and 3 Al at 1.92 to 2.11 Å, where O had 4 Al at 1.84 to 1.97 Å (of which 1 Al is now 2.73 Å away), and lies 0.7 Å off the site. At a charge of +2, it has 1 N at 1.43 Å and 2 Al at 1.98 to 2.04 Å, where O had 4 Al at 1.84 to 1.97 Å (of which 2 Al are now 2.20 to 3.04 Å away), and lies 1.0 Å off the site.", "These energies put the crystal 57 meV per atom above its competing phases of other formulas, so it is taken as level with them, which narrows the chemical potentials' range or fixes them.", "At a charge of 0 the defect can capture an electron from the conduction-band bottom, which frees 3.42 eV. The energy that the atoms then give to phonons is too sensitive to the small forces that were left on the initial structure, so it isn't given, and nor is what follows from it. Any error in HSE06's gap passes into these energies.", "N₂ and O₂ are taken as no richer than at 1000 K and 1 bar, and all else is at 0 K. With the Fermi level near enough to the valence-band top, or less than 0.47 eV below the conduction-band bottom, its energy is below zero, so it would form until it had pushed the Fermi level back. No growth is in equilibrium with so unstable a crystal. Its own atoms' chemical potentials are on average 0.06 eV higher than those that are used, and one element's may be many times that, which would shift the formation energies, but not the levels.", "The size correction reaches 3.2 eV, so the energy at a charge of +4 and +3 is less sure. The level (+4/+3) lies inside r²SCAN's own valence band, and would leave the gap if it moved with that edge to HSE06's. By this method, the last hole at a charge of +4 and +3 is bound hardly more deeply, if at all, than one that traps itself in the perfect crystal, which gains 0.80 eV with its self-interaction avoided. So it may belong or pass to the host, and those charges may not be stable. The charge 0 is stable by only 0.03 eV, which is within this method's error, so it may not be stable at all. Its structure at a charge of +4 and +3 isn't described here, and may differ by bonds that are broken or made. No charge more positive than +4 was calculated, though it may reach one, so a level may be missing, and the formation energy too high. Only the nearest neighbours are listed, so longer bonds may be left out. HSE06 often makes so wide a gap too narrow, by a few tenths of an eV or, in the widest, by over 2 eV, so levels may lie further from one edge or both than is given, and one just inside the true gap may be missed. The edges' error also passes into the formation energies of charged states, and of those with a shallow or localised carrier.", "Another form of this crystal is 4 meV per atom lower, so this one may be unstable to a distortion that this supercell can't hold.", "With two or more holes, this defect may have a lower structure than the search found, since the atoms around it can then bond or move in more ways than were tried. So the values that this is likeliest to change aren't given, and the others are for the structures that were found."]}, "run_times": {"this_property": ["Our DFT code, r²SCAN single point (14 atoms, 4×4×4 k-mesh): 5 s on 4 vCPUs (AMD EPYC).", "Our DFT code, HSE06 single point (14 atoms, 50 k-points): 9 s on 16 vCPUs (AMD EPYC).", "Our DFT code, r²SCAN single point with band energies (14 atoms, 5×5×5 k-mesh, bands at 4 k-points): 9 s on 4 vCPUs (AMD EPYC).", "Our DFT code, r²SCAN DFPT Γ-point phonons, permittivity and Born charges with their ground state (14 atoms, 4×4×4 k-mesh, further k-points of its own for the field's response): 13 s on 16 vCPUs (AMD EPYC).", "pydefect, finite-size charge corrections, 26 runs: 2 to 9 s each on 4 vCPUs, summing to 2.2 min.", "Our DFT code, r²SCAN single point, 8 runs (84 atoms, 1 k-point): from 16 s to 76 s (spin-polarised, charged cell) on 4 vCPUs (Intel Xeon), summing to 6.6 min.", "Its runs, timed or not, include those on the perfect crystal, and any on an element, but not those behind its hull of competing phases."]}}